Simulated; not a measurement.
{"formula": "NH4TlCl4", "space_group": "I4_1/a", "property": "Bader charges", "method": {"name": "r²SCAN+rVV10, with Bader's analysis of the density", "program": "our DFT code", "known_error": "In our tests on over 100 crystals, our DFT code's and VASP's mean charges of an element differed by 0.01 e in the median, and by about 0.3 e at most, in perchlorates, where our DFT code's match a calculation with all the electrons."}, "notes": ["A Bader charge is not an oxidation state: in a salt it's usually smaller, and in an alloy it also counts how the atoms share the space.", "Our own script averages the atoms' charges, and gives any maximum of the density on a bond between two like atoms of a non-metal or metalloid to those atoms.", "The values leave out spin–orbit coupling.", "The remaining notes are on the crystal's structure and ground state.", "In a crystal of molecules, the gap in r²SCAN+rVV10 was typically 35 to 45% narrower than by G₀W₀ in our tests."], "structure": {"origin_choice": 2, "cell": {"a": 7.06, "c": 14.838}, "sites": [["Tl", "4a", 0, 0.25, 0.125], ["N", "4b", 0, 0.25, 0.625], ["H", "16f", -0.0471, 0.1415, 0.6651], ["Cl", "16f", 0.1779, 0.0133, 0.2126]], "relaxed_in": "r²SCAN+rVV10", "starting_structure": "a measured one from the Crystallography Open Database"}, "values": {"mean_charges_e": {"Tl": 1.37, "N": -1.14, "H": 0.49, "Cl": -0.55}, "mean_basin_volumes_Å3": {"Tl": 20.3, "N": 14.8, "H": 2.9, "Cl": 33.0}}, "ground_state": {"method": "r²SCAN+rVV10", "program": "our DFT code", "energy_above_hull_meV_per_atom": 0, "magnetic_order": "none"}, "notes_on_the_results": {"notes": ["The basins leave out 3% of the cell, where the density is under 0.001 electrons per bohr³."]}, "run_times": {"this_property": ["Our DFT code, r²SCAN+rVV10 single point with Bader charges (20 atoms, 128 k-points): 12 s on 16 vCPUs (AMD EPYC)."]}}